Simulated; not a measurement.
{"material": "P6₃/mmc C(0001) on P2₁3 CoSi(110)", "family": "joints between two conductors", "design": {"substrate": "CoSi", "film": "C P6_3/mmc", "fit": 1}, "method": "One abrupt interface between two stoichiometric slabs in vacuum, at 0 K, with the film strained to the substrate. Indices are on the axes of each space group's standard setting. Each crystal was relaxed beforehand in r²SCAN+rVV10 in VASP. The learned potential PET-MAD ranked its faces and endings, and with D3 chose the arrangement, and but for magnetic metals and some other magnets set the film's thinning and inner displacements and each slab's far face, which DFT holds as they are. r²SCAN+rVV10 in our DFT code (PAW, 480 eV, dipole correction) relaxed up to 6 Å on each side of the interface, and the same atoms of each slab alone, for up to three pairs of endings. The values are those of the pair with the highest work of separation less the cost of its two cuts, which is the potential's less what the bare slabs gain in DFT.", "check_against_measurements": {"summary": "The works were compared with published values for 30 pairs. The 6 pairs of solid elements, whose values rest on estimated surface energies, were 0.27 J/m² off (root mean square), but the 24 of a metal on a carbide, nitride or boride, mostly measured as liquid drops and then raised by 28% (the median by which the solid metals' calculated surface energies exceed their liquids' measured surface tensions), were 1.3 J/m² too high on average, and their differences hardly beat predicting none (1.15 against 1.26 J/m²). The work functions of 41 faces, nearly all of elements, were 0.31 eV off, and 0.11 eV too low on average. Works between other compounds, and the distance, are unchecked. About a fifth of the library was added after this comparison: most of its magnets, ordered alloys and semimetals, every crystal of over 24 atoms, and those with Pr, Nd or a noble gas.", "properties": {"work of separation": {"bar": "missed, with an error in a change of 1.18 J/m², against a bar of 0.45 and 1.44 for predicting no change", "least_change_taken_as_resolved": "1.45 J/m²"}, "contact potential": {"bar": "missed, with an error in a change of 0.41 eV, against a bar of 0.30 and 0.82 for predicting no change", "least_change_taken_as_resolved": "0.45 eV"}}}, "warnings": ["Nothing tests how far the two crystals would react in time, or whether this interface could be grown. Other faces, endings or oxygen contents can give very different values."], "caution": "Some of these results are doubtful; see the notes after them.", "substrate": {"formula": "CoSi", "space_group": "P2_13", "lattice_lengths_A": [4.376, 4.376, 4.376], "face": "(110)", "cells_in_the_ending": 1, "outer_planes_before_relaxing": "Si, CoSi at 0.6 Å, Co₂ at 1.4 Å, CoSi at 2.1 Å", "on_the_relaxed_bare_face": "each element's outermost atom lies at a depth of 0.0 Å for Si and 0.6 Å for Co", "bare_work_function_eV": 5.1}, "film": {"formula": "C", "space_group": "P6_3/mmc", "lattice_lengths_A": [2.456, 2.456, 6.64], "face": "(0001)", "cells_in_the_ending": 1, "outer_planes_before_relaxing": "C₂, C₂ at 3.3 Å", "note": "The lattice lengths are the unstrained crystal's, and the bare levels the strained film's.", "bare_work_function_eV": 4.46}, "fit": "10 cells of C(0001) on 2 of CoSi(110), with [1-100] along [001], in 54.2 Å² and 144 atoms; the film is strained by +2.9% and +0.8% in the plane and +0.4% along its normal", "values": {"work_of_separation_J_per_m2": 0.35, "shortest_distance_across_A": 3.21, "contact_potential_eV": -0.64}, "standard_errors": {"contact_potential_eV": 0.19}, "definitions": {"work_of_separation_J_per_m2": "The energy to part the interface into two relaxed slabs, with the film still strained.", "shortest_distance_across_A": "The shortest distance between an atom of the substrate and one of the film.", "contact_potential_eV": "The film's work function less the substrate's, on the bare faces that join.", "standard_errors": "Rough allowances for tied endings, a field in a slab, charge in r²SCAN's bands or a semimetal's gap on the k-mesh. They aren't statistical, and leave out the method's own error."}, "search": ["the learned potential PET-MAD, with D3's dispersion, relaxed 32 placings, and has a work of separation of 0.23 J/m² for this one", "CoSi ends, before relaxing and in one cell of its face, in Si, CoSi at 0.6 Å, Co₂ at 1.4 Å, CoSi at 2.1 Å", "C ends, before relaxing and in one cell of its face, in C₂, C₂ at 3.3 Å"], "other_endings": [], "bonding": "shortest distance across 3.21 Å (C–Si, the film's atom first); contacts within 1.17 times their covalent radii and 0.7 Å of both atoms' shortest: none", "structure": {"cell_A": [[4.376, 0.0, 0.0], [0.0, 12.377, 0.0], [0.0, 0.0, 40.32]], "symbols": "Si Co Si Co Co Co Si Si Si Co Si Co Co Co Si Si Si Co Si Co Co Co Si Si Si Co Si Co Co Co Si Si Si Co Si Co Co Co Si Si Si Co Si Co Co Co Si Si Si Co Si Co Co Co Si Si Si Co Si Co Co Co Si Si C C C C C C C C C C C C C C C C C C C C C C C C C C C C C C C C C C C C C C C C C C C C C C C C C C C C C C C C C C C C C C C C C C C C C C C C C C C C C C C C", "substrate_atoms": 64, "positions_from_the_learned_potential_A": [[2.65, 12.25, 7.44], [0.48, 5.53, 8.01], [1.74, 3.65, 8.0], [3.89, 3.16, 8.66], [1.75, 1.53, 8.83], [2.65, 5.31, 9.57], [3.97, 1.01, 9.33], [0.41, 4.65, 10.08], [2.6, 3.07, 10.45], [0.47, 2.43, 11.04], [1.78, 0.59, 11.02], [3.91, 0.0, 11.69], [1.73, 4.64, 11.94], [2.65, 2.2, 12.58], [3.97, 4.06, 12.57], [0.41, 1.55, 13.14], [2.6, 0.0, 13.53], [0.47, 5.53, 14.11], [1.78, 3.67, 14.12], [3.91, 3.09, 14.74], [1.72, 1.54, 14.99], [2.65, 5.31, 15.64], [3.96, 0.95, 15.66], [0.4, 4.66, 16.24], [2.6, 3.09, 16.59], [0.46, 2.43, 17.1], [1.78, 0.53, 17.35], [3.93, 0.02, 17.86], [1.7, 4.57, 18.03], [2.67, 2.21, 18.65], [3.93, 4.08, 18.68], [0.46, 1.67, 19.22], [2.65, 6.06, 7.44], [0.48, 11.71, 8.01], [1.74, 9.84, 8.0], [3.89, 9.35, 8.66], [1.75, 7.71, 8.83], [2.65, 11.5, 9.57], [3.97, 7.2, 9.33], [0.41, 10.84, 10.08], [2.6, 9.26, 10.45], [0.47, 8.62, 11.04], [1.78, 6.78, 11.02], [3.91, 6.19, 11.69], [1.73, 10.83, 11.94], [2.65, 8.39, 12.58], [3.97, 10.25, 12.57], [0.41, 7.74, 13.14], [2.6, 6.19, 13.53], [0.47, 11.72, 14.11], [1.78, 9.86, 14.12], [3.91, 9.28, 14.74], [1.72, 7.73, 14.99], [2.65, 11.49, 15.64], [3.96, 7.14, 15.66], [0.4, 10.85, 16.24], [2.6, 9.28, 16.6], [0.46, 8.62, 17.1], [1.79, 6.72, 17.35], [3.93, 6.21, 17.86], [1.7, 10.76, 18.04], [2.67, 8.4, 18.66], [3.93, 10.27, 18.69], [0.46, 7.85, 19.23], [2.61, 0.37, 32.88], [1.16, 0.37, 32.88], [2.55, 0.38, 29.35], [1.82, 1.62, 29.35], [2.54, 0.39, 25.84], [1.08, 0.39, 25.84], [2.47, 0.4, 22.39], [1.74, 1.63, 22.41], [2.61, 2.85, 32.88], [1.16, 2.85, 32.88], [2.55, 2.86, 29.35], [1.82, 4.1, 29.35], [2.54, 2.87, 25.84], [1.08, 2.87, 25.84], [2.47, 2.87, 22.41], [1.74, 4.11, 22.4], [0.43, 1.61, 32.88], [3.35, 1.61, 32.88], [0.36, 1.62, 29.35], [4.01, 2.86, 29.35], [0.35, 1.63, 25.84], [3.27, 1.63, 25.84], [0.28, 1.63, 22.41], [3.92, 2.87, 22.4], [2.61, 5.33, 32.88], [1.16, 5.33, 32.88], [2.55, 5.33, 29.35], [1.82, 6.57, 29.35], [2.54, 5.34, 25.84], [1.08, 5.34, 25.84], [2.47, 5.35, 22.39], [1.74, 6.58, 22.39], [0.43, 4.09, 32.88], [3.35, 4.09, 32.88], [0.36, 4.1, 29.35], [4.01, 5.33, 29.35], [0.35, 4.1, 25.84], [3.27, 4.1, 25.84], [0.28, 4.11, 22.4], [3.92, 5.35, 22.39], [2.61, 7.8, 32.88], [1.16, 7.8, 32.88], [2.55, 7.81, 29.35], [1.82, 9.05, 29.35], [2.54, 7.82, 25.84], [1.08, 7.82, 25.84], [2.47, 7.82, 22.4], [1.73, 9.06, 22.39], [0.43, 6.56, 32.88], [3.35, 6.56, 32.88], [0.36, 6.57, 29.35], [4.01, 7.81, 29.35], [0.35, 6.58, 25.84], [3.27, 6.58, 25.84], [0.28, 6.58, 22.39], [3.92, 7.82, 22.4], [2.61, 10.28, 32.88], [1.16, 10.28, 32.88], [2.55, 10.28, 29.35], [1.82, 11.52, 29.35], [2.54, 10.29, 25.84], [1.08, 10.29, 25.84], [2.47, 10.3, 22.38], [1.74, 11.54, 22.37], [0.43, 9.04, 32.88], [3.35, 9.04, 32.88], [0.36, 9.05, 29.35], [4.01, 10.29, 29.35], [0.35, 9.05, 25.84], [3.27, 9.05, 25.84], [0.28, 9.06, 22.39], [3.92, 10.3, 22.37], [0.43, 11.51, 32.88], [3.35, 11.51, 32.88], [0.36, 11.52, 29.35], [4.01, 0.38, 29.35], [0.35, 11.53, 25.84], [3.27, 11.53, 25.84], [0.28, 11.54, 22.37], [3.92, 0.39, 22.38]], "relaxed_positions_A": [[2.65, 12.25, 7.44], [0.48, 5.53, 8.01], [1.74, 3.65, 8.0], [3.89, 3.16, 8.66], [1.75, 1.53, 8.83], [2.65, 5.31, 9.57], [3.97, 1.01, 9.33], [0.41, 4.65, 10.08], [2.6, 3.07, 10.45], [0.47, 2.43, 11.04], [1.78, 0.59, 11.02], [3.91, 0.0, 11.69], [1.73, 4.64, 11.94], [2.65, 2.2, 12.58], [3.97, 4.06, 12.57], [0.41, 1.55, 13.14], [2.6, 0.0, 13.53], [0.46, 5.54, 14.13], [1.78, 3.67, 14.13], [3.92, 3.1, 14.75], [1.72, 1.55, 15.01], [2.65, 5.3, 15.66], [3.95, 0.96, 15.68], [0.4, 4.67, 16.26], [2.6, 3.1, 16.62], [0.46, 2.44, 17.13], [1.79, 0.54, 17.36], [3.92, 0.03, 17.9], [1.68, 4.57, 18.07], [2.66, 2.22, 18.69], [3.91, 4.11, 18.75], [0.46, 1.68, 19.27], [2.65, 6.06, 7.44], [0.48, 11.71, 8.01], [1.74, 9.84, 8.0], [3.89, 9.35, 8.66], [1.75, 7.71, 8.83], [2.65, 11.5, 9.57], [3.97, 7.2, 9.33], [0.41, 10.84, 10.08], [2.6, 9.26, 10.45], [0.47, 8.62, 11.04], [1.78, 6.78, 11.02], [3.91, 6.19, 11.69], [1.73, 10.83, 11.94], [2.65, 8.39, 12.58], [3.97, 10.25, 12.57], [0.41, 7.74, 13.14], [2.6, 6.19, 13.53], [0.46, 11.72, 14.13], [1.78, 9.86, 14.13], [3.92, 9.29, 14.75], [1.72, 7.74, 15.01], [2.65, 11.49, 15.66], [3.95, 7.15, 15.68], [0.4, 10.86, 16.26], [2.6, 9.29, 16.62], [0.46, 8.62, 17.13], [1.79, 6.73, 17.35], [3.92, 6.22, 17.9], [1.68, 10.76, 18.07], [2.66, 8.41, 18.69], [3.91, 10.3, 18.76], [0.46, 7.86, 19.27], [2.66, 0.37, 32.74], [1.2, 0.37, 32.74], [2.6, 0.38, 29.21], [1.87, 1.62, 29.21], [2.43, 0.39, 25.84], [0.97, 0.39, 25.84], [2.65, 0.38, 22.47], [1.92, 1.62, 22.48], [2.66, 2.85, 32.74], [1.2, 2.85, 32.74], [2.6, 2.85, 29.21], [1.87, 4.09, 29.21], [2.43, 2.87, 25.84], [0.97, 2.86, 25.83], [2.65, 2.86, 22.48], [1.92, 4.09, 22.46], [0.47, 1.61, 32.74], [3.39, 1.61, 32.74], [0.41, 1.62, 29.21], [4.05, 2.85, 29.21], [0.24, 1.63, 25.84], [3.16, 1.63, 25.84], [0.46, 1.62, 22.48], [4.1, 2.86, 22.48], [2.66, 5.32, 32.74], [1.2, 5.32, 32.74], [2.6, 5.33, 29.21], [1.87, 6.57, 29.21], [2.43, 5.34, 25.83], [0.98, 5.34, 25.83], [2.65, 5.33, 22.46], [1.92, 6.57, 22.46], [0.47, 4.08, 32.74], [3.39, 4.08, 32.74], [0.41, 4.09, 29.21], [4.05, 5.33, 29.21], [0.24, 4.1, 25.83], [3.16, 4.1, 25.83], [0.46, 4.1, 22.46], [4.1, 5.33, 22.45], [2.66, 7.8, 32.74], [1.2, 7.8, 32.74], [2.6, 7.81, 29.21], [1.87, 9.04, 29.21], [2.43, 7.82, 25.84], [0.98, 7.82, 25.84], [2.65, 7.81, 22.47], [1.91, 9.05, 22.47], [0.47, 6.56, 32.74], [3.39, 6.56, 32.74], [0.41, 6.57, 29.21], [4.05, 7.81, 29.21], [0.25, 6.58, 25.83], [3.17, 6.58, 25.83], [0.46, 6.57, 22.46], [4.1, 7.81, 22.47], [2.66, 10.27, 32.74], [1.2, 10.27, 32.74], [2.6, 10.28, 29.21], [1.87, 11.52, 29.21], [2.43, 10.29, 25.84], [0.98, 10.29, 25.84], [2.65, 10.28, 22.46], [1.92, 11.52, 22.46], [0.47, 9.03, 32.74], [3.39, 9.03, 32.74], [0.41, 9.04, 29.21], [4.05, 10.28, 29.21], [0.25, 9.05, 25.84], [3.17, 9.05, 25.84], [0.46, 9.05, 22.47], [4.1, 10.29, 22.46], [0.47, 11.51, 32.74], [3.39, 11.51, 32.74], [0.41, 11.52, 29.21], [4.05, 0.38, 29.21], [0.24, 11.53, 25.84], [3.16, 11.53, 25.84], [0.46, 11.53, 22.46], [4.1, 0.38, 22.47]], "largest_force_eV_per_A": 0.139}, "notes_on_the_results": {"warnings": ["C has few states at its Fermi level, which its faces, strain or doping can therefore move, and it's calculated without spin–orbit coupling. On this k-mesh its slab shows a gap of 0.37 eV, within which that level is unsure, and the standard errors allow half of it."]}, "run_times": ["structure search with the learned potential PET-MAD and D3 (144 atoms): 485 s on 16 vCPUs (Intel Xeon).", "r²SCAN+rVV10 relaxation of a slab in our DFT code, 3 runs (64 to 144 atoms): 55 to 550 s each on 16 vCPUs (AMD EPYC).", "r²SCAN+rVV10 single point of a slab in our DFT code (144 atoms): 533 s on 60 vCPUs (Intel Xeon).", "r²SCAN+rVV10 single point of a slab in our DFT code, 2 runs (64 to 80 atoms): 86 to 288 s each on 16 vCPUs (AMD EPYC, Intel Xeon)."]}